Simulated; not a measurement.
{"formula": "CsHgPuTe3", "space_group": "P2_1/m", "property": "orbital make-up of the electronic states", "method": {"name": "r²SCAN+rVV10, with Löwdin's projections of the states", "program": "our DFT code", "known_error": "In our tests on 61 crystals, our DFT code and VASP agreed within 0.05 eV on a centre and 1 point on a share nine times in ten, but another choice of orbitals often changes a share by 10 to 60% of itself, and typically moves a centre by 0.1 eV, or by 0.3 for an early metal's d and 0.7 for a metal's p."}, "notes": ["Our DFT code projects the states on free atoms' orbitals, made orthogonal by Löwdin's method, and our own script averages over energy, so counts and shares are approximate.", "The remaining notes are on the crystal's structure and ground state.", "A partly filled 5f shell has several states in r²SCAN, and a calculation can end in one that is up to 0.1 eV per atom above the lowest, with another gap and another ranking of the magnetic orders.", "Spin–orbit coupling, which is left out, splits the 5f bands of plutonium, and may change the band gap markedly.", "r²SCAN+rVV10 can choose the wrong magnetic order, or give one to a crystal that really has none."], "caution": "The crystal's structure or ground state is in some doubt; see the notes after the results.", "values": {"filled_shells": null, "shares_of_the_band_edges_percent": null}, "structure": {"cell": {"a": 9.743, "b": 4.605, "c": 11.02, "beta": 108.98}, "sites": [["Cs", "2e", 0.2302, 0.25, 0.267], ["Hg", "2e", 0.0877, 0.25, 0.6253], ["Pu", "2e", 0.6814, 0.25, 0.1357], ["Te", "2e", 0.1003, 0.25, 0.8807], ["Te", "2e", 0.5263, 0.25, 0.8413], ["Te", "2e", 0.7798, 0.25, 0.4498]], "relaxed_in": "r²SCAN+rVV10", "starting_structure": "a calculated one from the Alexandria database"}, "ground_state": {"method": "r²SCAN+rVV10", "program": "our DFT code", "energy_above_hull_meV_per_atom": 1, "magnetic_order": "ferrimagnetic"}, "notes_on_the_results": {"notes": ["A run for this analysis departs from the ground state's: the gap between the same k-points is 0.15 eV in place of 0.39. So one of the two isn't converged, or they are in different states. For that reason its figures, which follow, don't count as the crystal's values. Filled states per atom, of the shells that this analysis covers, with their centre, and in brackets their mean energies around the 10% and the 90% mark: Cs 5p, 6.0 electrons at −9.17 eV (−9.31 to −9.05); Hg 5d, 9.9 electrons at −7.69 eV (−7.97 to −7.23); Pu 6d, 2.2 electrons at −3.89 eV (−10.97 to −1.69); Pu 5f, 5.3 electrons at −1.14 eV (−2.06 to −0.57); Te 5s, 1.7 electrons at −11.11 eV (−11.89 to −8.34); Te 5p, 4.6 electrons at −2.33 eV (−4.48 to −1.28). Energies are from the valence-band top, and states are counted down to −12 eV, or −17 for Cs 5p, Hg 5d, Pu 6d, Te 5s and Te 5p. A shell may have gaps between its marks, and a little weight in a distant band can pull either one far out. The d shell of Pu is wide enough to take in part of its neighbours' states, so its count can be too high. The highest energy at which Cs 5p holds most of the states is −9.00 eV, and the next band begins 0.95 eV above that. In reality the 5f states of Pu are much changed by spin–orbit coupling and by correlation, which are left out, so their figures are only a rough guide.", "A run for this analysis departs from the ground state's: the gap between the same k-points is 0.15 eV in place of 0.39. So one of the two isn't converged, or they are in different states. For that reason its figures, which follow, don't count as the crystal's values. States within 0.3 eV of the valence-band top: 60% Te 5p, 32% Pu 5f, 4% Pu 6d, 1% Hg 5d and 3% in other orbitals. The highest filled state itself is 69% Te 5p, 26% Pu 5f, 2% Pu 6d and 1% Hg 5d. The d shell of Pu is wide enough to take in part of its neighbours' states, so its share can be too high. States within 0.3 eV of the conduction-band bottom: 84% Pu 5f, 7% Te 5p, 2% Pu 6d and 6% in other orbitals. The lowest empty state itself is 46% Pu 5f, 21% Te 5p, 1% Te 5s, 1% Pu 6d and 31% in other orbitals. The analysis covers only Hg 5d, Pu 6d, Pu 5f, Te 5s and Te 5p, so any other shell, such as the s of Cs, Hg and Pu, counts among the other orbitals, however large its part. In reality the 5f states of Pu are much changed by spin–orbit coupling and by correlation, which are left out, so their figures are only a rough guide.", "The remaining notes are on the crystal's structure and ground state.", "The ground state's moments on plutonium are the spins alone, without the orbital moments that spin–orbit coupling brings. The real moments on plutonium, and their order, may be quite different, or they may vanish.", "Its opposed Pu moments are equal, as in an antiferromagnet, and it counts as ferrimagnetic only because the cell that was calculated lacks the symmetry that relates their sites in the structure that is given.", "In its magnetic order, a distortion shifts atoms by up to 0.07 Å, which is averaged out in the structure that is given.", "In r²SCAN+rVV10, a gap as narrow as this crystal's is often half the real one, or less."]}, "run_times": {"this_property": ["Our DFT code, r²SCAN+rVV10 single point with density of states, with its SCF unconverged (48 atoms, 63 k-points, 180-point k-mesh for the density of states, spin-polarised): 39 min on 32 vCPUs (Intel Xeon).", "Our DFT code, r²SCAN+rVV10 single point with density of states, out of memory (48 atoms, 63 k-points, 180-point k-mesh for the density of states, spin-polarised): 4 s on 32 vCPUs (Intel Xeon).", "Our DFT code, r²SCAN+rVV10 single point with density of states, 2 runs (48 atoms, 180-point k-mesh for the density of states, spin-polarised): 68 min (63 k-points) and 2.1 h (108 k-points) on 32 vCPUs (Intel Xeon).", "Together these used 123 vCPU-hours."]}}